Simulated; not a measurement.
{"guest": "P", "face": "MnP-type RhSi(011)", "about": "P on the face and between the atoms under it. That bears on whether it gathers at the face of a growing film of RhSi, or is buried in it. The face was cut from the crystal with a = 5.57, b = 3.11, c = 6.39 Å, with Si outermost.", "coverage": "1 P atom in the cell, or 1.3 on each nm²", "method": "Plane-wave PAW DFT in VASP 6.6.1, with its usual datasets at 450 eV. rev-vdW-DF2 made the structures, from the proposals of the learned potential PET-MAD. RPBE, BEEF-vdW and r²SCAN+rVV10 are single points on those, with all lengths scaled to each one's own lattice. The face is an ideal one, in a small cell with no other defect, and energies are electronic unless they say otherwise. The slab is Rh32Si32, 9.8 Å thick with its lowest 20 atoms held, in a cell of 0.79 nm² by 23.6 Å. Its k-mesh is 3×3 for structures and 4×4 shifted for energies, which are extrapolated from a Gaussian smearing of 0.2 eV, and have a dipole correction. The slab's runs have no spin, and each state was tested for a magnet from one start in rev-vdW-DF2. Against rev-vdW-DF2's, lengths are +0.8% in RPBE, +0.5% in BEEF-vdW, -0.5% in r²SCAN+rVV10. A depth is measured from the surface that a ball of radius 4 Å traces as it rolls over the film's nuclei. An atom is on the face where that is negative, shallow down to 2.15 Å, and deep from there to 4.3 Å.", "search": "PET-MAD relaxed 224 starts of the atom, on the face and under it, and found 8 minima that leave the other atoms on their sites. DFT relaxed the lowest few of each zone, and also started in up to three shallow holes where PET-MAD has no minimum. A zone's state is the lowest that ended there. Any structure in which whole planes of the film had slid was set aside, even if lower, since these values are for the unfaulted film. PET-MAD then tried 96 bands between near minima, and 48 pushes of the atom. A top is the highest saddle that DFT converged on the lowest route that was found between two states, and was followed down on both sides. A route may begin at any site on the face whose depth is less than −0.8 Å, since moves along the face are taken to be easier. A lower state or route may exist, and a hop this near the face needn't have the bulk's barrier. Last, as a test, each buried state with a film atom over 0.6 Å off its clean site was shaken at random, by about 0.08 Å an atom, and relaxed again. One such shake can miss an unstable state.", "known_errors": ["Our check against measurements, mostly quoted ones, had only lone atoms in pure metals, with no halogen and only two on a lattice site. It added the interstitials' zero-point energies. For the deepest H's energy against the enthalpy of solution in the bulk, in 14 cases (H), rev-vdW-DF2 was off by a mean 0.11 eV (24% of their mean size), and by 21% in the changes between them, which met our mark. The first figure is 42% in RPBE, 52% in BEEF-vdW and 23% in r²SCAN+rVV10. For the face's state against the deepest, beside the enthalpy of segregation, in 15 cases (C, S, Si and H), rev-vdW-DF2 was off by a mean 0.29 eV (23% of their mean size), and by 56% in the changes between them, which missed our mark. The first figure is 25% in RPBE, 25% in BEEF-vdW and 30% in r²SCAN+rVV10. Those on a lattice site were off by 0.70 eV (50%) and 0.75 eV (79%), against measurements that we had marked beforehand as weak.", "For the barriers against measured ones, most of which are of diffusion in the bulk and were set beside the inner hop's, in 15 cases (C, H, N and O), rev-vdW-DF2 was off by a mean 0.24 eV (18% of their mean size), and by 34% in the changes between them, which missed our mark. The first figure is 17% in RPBE, 19% in BEEF-vdW and 19% in r²SCAN+rVV10.", "In random samples, the differences between a case's states and tops moved by a mean 0.01 eV (1% of their mean size) and at most 0.10 eV, in 174 cases, with two more k-points each way in rev-vdW-DF2. Lone atoms' formation energies then moved by a mean 0.01 eV (1% of their mean size) and at most 0.14 eV, in 171 cases. The Bader charges' grid wasn't tested.", "Our DFT code, a second code with its own datasets, differed on the energies between states and tops by a mean 0.02 eV (1% of their mean size) and at most 0.14 eV, in 122 cases, and in r²SCAN+rVV10 by a mean 0.02 eV (1% of their mean size) and at most 0.15 eV, in 122 cases. It didn't repeat the formation energies.", "On lattice sites, a larger slab moved those differences in rev-vdW-DF2 by a mean 0.11 eV (13% of their mean size) and at most 0.53 eV, in 18 cases, and the formation energies by a mean 0.09 eV (5% of their mean size) and at most 0.59 eV, in 20 cases.", "Between the atoms, a larger slab moved those differences in rev-vdW-DF2 by a mean 0.08 eV (4% of their mean size) and at most 0.37 eV, in 9 cases, and the formation energies by a mean 0.05 eV (4% of their mean size) and at most 0.20 eV, in 9 cases.", "With three times the starts, on the same potential, 1 of 119 states and 1 of 15 tops were new or over 0.05 eV lower."], "states": {"on the face": {"formation_energy_eV": {"from": "PH3 less 3/2 H2, in the gas", "rev-vdW-DF2": -0.94, "RPBE": -0.57, "BEEF-vdW": -0.84, "r²SCAN+rVV10": -0.95, "range": "0.38 eV, 46% of their mean size", "signs": "agree"}, "in_rev-vdW-DF2": {"depth_Å": -1.77, "height_over_the_clean_face's_outermost_atoms_Å": 1.4, "nearest_neighbours_Å": {"Si": [2.25, 2.31], "Rh": [2.49, 2.6]}, "bader_charge_e": -0.64, "largest_move_of_a_film_atom_Å": 0.2, "strain_energy_of_the_film_without_its_guests_on_the_structures_mesh_eV": 0.19, "wavenumbers_cm-1": "116 253 306", "it_and_its_neighbours_Å": "P 0.00 0.00 1.40; Si -1.43 1.21 0.14; Si 0.99 -1.62 0.10; Rh 0.85 0.66 -0.84; Rh -1.29 -1.09 -0.58"}}, "shallow": "No minimum was found that leaves the other atoms on their sites. DFT's starts there ended 3 with one of the film's atoms moved by over 1.5 Å. The lowest structure at that depth, with one of the film's atoms moved by over 1.5 Å, lies +0.55 eV from the state on the face, in rev-vdW-DF2 on the structures' mesh.", "deep": {"formation_energy_eV": {"from": "PH3 less 3/2 H2, in the gas", "rev-vdW-DF2": 2.06, "RPBE": 2.42, "BEEF-vdW": 2.28, "r²SCAN+rVV10": 2.3, "range": "0.36 eV, 16% of their mean size", "signs": "agree"}, "energy_over_that_on_the_face_eV": {"rev-vdW-DF2": 3.0, "RPBE": 3.0, "BEEF-vdW": 3.11, "r²SCAN+rVV10": 3.24, "range": "0.24 eV, 8% of their mean size", "signs": "agree"}, "in_rev-vdW-DF2": {"depth_Å": 4.06, "height_over_the_clean_face's_outermost_atoms_Å": -4.29, "nearest_neighbours_Å": {"Rh": [2.18, 2.36, 2.45, 2.47], "Si": [2.35, 2.38, 2.56]}, "bader_charge_e": -0.41, "largest_move_of_a_film_atom_Å": 1.42, "strain_energy_of_the_film_without_its_guests_on_the_structures_mesh_eV": 3.93, "wavenumbers_cm-1": "259 311 422", "it_and_its_neighbours_Å": "P 0.00 0.00 -4.29; Rh -0.33 -0.45 -2.18; Si -1.35 1.92 -4.27; Rh 0.99 -1.28 -6.01; Si 2.38 0.01 -4.25; Rh -1.37 0.52 -6.24; Rh 1.11 1.97 -3.29; Si -1.39 -1.93 -5.26"}}}, "barriers": {"from the face to the deep state": "Unknown, which doesn't show that it's high. The search with the potential found no route."}, "doubts": ["Some of these results are doubtful; see the notes after them."], "notes_on_the_results": {"doubts": ["The deep state has a whole plane of the film shifted sideways by 0.5 Å, so its energy may depend on the slab's size.", "The deep state isn't the lowest that was found. A structure with one of the film's atoms moved by over 1.5 Å lies 0.68 eV lower, in rev-vdW-DF2 on the structures' mesh, and such structures weren't sought for themselves."]}, "run_times": ["rev-vdW-DF2 single points on a crystal at several volumes in VASP (8 atoms): 872 s on 16 vCPUs (AMD EPYC).", "RPBE single points on a crystal at several volumes in VASP (8 atoms): 295 s on 16 vCPUs (AMD EPYC).", "BEEF-vdW single points on a crystal at several volumes in VASP (8 atoms): 846 s on 16 vCPUs (AMD EPYC).", "r²SCAN+rVV10 single points on a crystal at several volumes in VASP (8 atoms): 819 s on 16 vCPUs (AMD EPYC).", "a search with the learned potential PET-MAD, 4 runs (64 to 65 atoms): 43 to 5,867 s each on 16 vCPUs (AMD EPYC, Intel Xeon).", "rev-vdW-DF2 relaxation of a slab in VASP, with the learned potential PET-MAD choosing the steps, 12 runs (64 to 65 atoms): 560 to 3,637 s each on 16 vCPUs (AMD EPYC, Intel Xeon).", "rev-vdW-DF2 single point on a slab in VASP, with Bader's charges by critic2, 4 runs (64 to 65 atoms): 584 to 870 s each on 16 vCPUs (AMD EPYC).", "RPBE, BEEF-vdW and r²SCAN+rVV10 single points on a slab in VASP, 3 runs (64 to 65 atoms): 2,163 to 5,108 s each on 16 vCPUs (AMD EPYC).", "rev-vdW-DF2 test for spin in VASP (64 atoms): 1,634 s on 16 vCPUs (AMD EPYC).", "rev-vdW-DF2 test for spin, force constants of a guest, and single point without it in VASP, 2 runs (65 atoms): 3,704 to 3,783 s each on 16 vCPUs (AMD EPYC).", "rev-vdW-DF2 relaxation of a molecule, and its single points in four functionals, in VASP, 2 runs (2 to 4 atoms): 132 to 197 s each on 16 vCPUs (AMD EPYC)."]}